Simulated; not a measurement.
{"what": "Modifying a surface, as before an etch: added Cl, on a rearranged form of bare C54-TiSi₂(001)", "coverage": "1 Cl atom in the cell, which is 0.6 per nm², or 1/8 for each (1×1) cell of the unreconstructed face", "series": "The coverage changes, through 1, 6, 8, 12, 18 and 24 in the cell.", "method": "Plane-wave PAW DFT in our DFT code, with a smooth cutoff centred on 570 eV, a Γ-centred 3×3 mesh, a dipole correction, and Gaussian smearing of 0.2 eV, extrapolated to zero. Slabs and gases were relaxed in r²SCAN+rVV10. RPBE and rev-vdW-DF2 are single points on the r²SCAN+rVV10 structures and lattice, and of those only rev-vdW-DF2 has dispersion. The cell keeps the untreated lattice, so a modified layer can be strained. Energies have no zero-point, thermal or spin–orbit terms, and none is a barrier. Each slab's energy had a search for lower electronic states, spin-polarised ones included. Each gas is the lowest of a few shapes, in each functional's own lowest spin, which needn't be the measured ground state.", "starting_surface": "Ti₃₂Si₆₄, over 156.7 Å². The slab was cut from the bulk crystal, with 4 atomic layers. The lowest 2 are held at the bulk's places. This four-layer slab takes a slight (2×1) distortion, which is calculated and not a measured one. All that, and any count in its name, describes the surface as it was first made. A further search with nothing added, on learned potentials and then in DFT, found a rearranged form, which is the start here. Its energy against the first, in eV a cell, is -1.05 in r²SCAN+rVV10, -0.67 in RPBE and -0.69 in rev-vdW-DF2. Back bonds broken: 12 Si–Ti and 5 Si–Si. New ones: 1 Ti–Ti, 6 Si–Si and 7 Si–Ti. Atoms other than H, N, O, S and halogens that lie over 1.2 Å from the first places that they best match: 5 Si (up to 3.8 Å; 1 lifted, by up to 1.5) and 2 Ti (up to 3.9 Å). Its top, from which heights count, lies 1.5 Å above the first form's. A real surface needn't have this form.", "search": "Basin hopping with short anneals, on the learned potentials PET-MAD-XS and PET-MAD-S (1.6), which have no spin, tried 4,747 structures, with the added atoms on the surface, in its bonds and beneath it. The lowest from a search that began on the surface as it was first made was a start and a candidate too. The lowest structures with other added elements were also tried here, first on a learned potential. The surface's own atoms could move, but none was added or lost. A structure didn't count if a molecule had come off, if two like added atoms had bonded, if one lay among the held atoms, or if it stood over 6 Å above the starting top. DFT calculated 17 of them and relaxed 6, with PET-MAD-S choosing the optimiser's steps. DFT ranked them without spin, apart from the few that had a search for lower states. The lowest in this cell needn't be the real surface's form, nor one that it can reach.", "known_errors": "This surface's values haven't been checked against measurements. On elemental metals, r²SCAN+rVV10 overbound 14 measured adatoms by a mean 12% of their bonds (0.41 eV), and RPBE erred by 5%. Against nine measured enthalpies of reactions among main-group gases, the bare electronic energies were off by a mean 2% (0.16 eV) in r²SCAN+rVV10, 8% in RPBE, 5% in rev-vdW-DF2 and 2% in HSE06. Against four of tungsten's fluorides, which also lack spin–orbit coupling, r²SCAN+rVV10 overbound by a mean 7% (0.9 eV). Removal energies haven't been checked against measurements, and aren't etch rates. They can jump by several eV between coverages, with how well the hole heals. Of about 1,600 whose remaining atoms another calculation also reached, a fifth were over 10% lower with the rest in its lowest known form. RPBE's removal energies can be far below the others'. In one test each on Si, TiN and HfO₂, relaxing the slabs in RPBE at its own volume raised them by 1, 5 and 19% (up to 0.65 eV), which closed under a fifth of that difference. A second search, twice as hard and from another seed, ended over 0.05 eV a cell above or below the first in 3 of 78 plain overlayers, and in 33 of 76 rebuilt layers. Those 33 differed by a median 3% of the mean reaction energy (0.04 eV), and four by over 10%. On the same structures and one k-point, VASP differed from our DFT code by a mean 0.7% in both 173 reaction energies (0.01 eV) and 100 removal energies (0.03 eV). Lower structures can still have been missed. A rebuilt layer's shift of levels depends on the structure that its search ended in, which all the methods share. In 76 such layers a second search moved it by a mean 22% (0.24 eV) in r²SCAN+rVV10, and by up to 2 eV, with a change of sign. It moved 78 plain overlayers' shifts by a mean 4%, and seven of those by 0.05 to 0.5 eV.", "lowest_structure_in_r²SCAN+rVV10": "Back bonds broken in the cell: 5. Added atoms that lie beneath a neighbour: 0. Atoms other than H, N, O, S and halogens that lie over 1.2 Å from the starting places that they best match: 1 Si (up to 2.1 Å). New bonds among the surface's own atoms: 2 Si–Si.", "reaction_energies_eV (negative is downhill)": [{"reaction": "1/2 Cl₂(g) → Cl(surface)", "mean_from_the_starting_surface": {"r²SCAN+rVV10": -2.92, "RPBE": -2.04, "rev-vdW-DF2": -2.61}, "methods_on_its_sign": "they agree"}, {"reaction": "Cl(g) → Cl(surface)", "mean_from_the_starting_surface": {"r²SCAN+rVV10": -4.23, "RPBE": -3.33, "rev-vdW-DF2": -4.03}, "methods_on_its_sign": "they agree"}, {"reaction": "HCl(g) → Cl(surface) + 1/2 H₂(g)", "mean_from_the_starting_surface": {"r²SCAN+rVV10": -1.96, "RPBE": -1.13, "rev-vdW-DF2": -1.75}, "methods_on_its_sign": "they agree"}], "taking_off_an_atom": {"about": "The energy to take one atom of the surface into the gas, alone or with ligands from within 5 Å. PET-MAD-S ranked up to 12 unlike atoms that have enough within that reach, mostly with only their own and the nearest others, and DFT relaxed what the easiest of those left behind. That had no further search, so each value is an upper bound on its reaction's energy in this cell. A lone atom was taken from a modified site. Bonds and moves are net changes, since a like atom can drop into the hole. Only these products were tried.", "from_this_surface": [{"leaves_as": "Ti(g)", "its_unpaired_electrons_in_r²SCAN+rVV10": 4, "energy_eV": {"r²SCAN+rVV10": 6.88, "RPBE": 6.46, "rev-vdW-DF2": 7.18}, "methods_on_the_sign": "they agree", "bonds_cut": {"Ti–Ti": 1, "Si–Ti": 5, "Ti–Cl": 1}, "atoms_tried": 2, "largest_move_of_the_rest_Å": 0.77}], "from_the_starting_surface": [{"leaves_as": "Ti(g)", "its_unpaired_electrons_in_r²SCAN+rVV10": 4, "energy_eV": {"r²SCAN+rVV10": 6.74, "RPBE": 6.46, "rev-vdW-DF2": 7.1}, "methods_on_the_sign": "they agree", "bonds_cut": {"Ti–Ti": 1, "Si–Ti": 6}, "atoms_tried": 8, "largest_move_of_the_rest_Å": 0.59}]}, "the_modified_layer": {"about": "All in r²SCAN+rVV10, as means over each group. For the surface's own atoms, two numbers are the values before and after the modification. Bonds are judged by distance. A back bond joins two of the starting surface's atoms, other than H and terminal groups, and counts as broken once it's 25% longer or another atom has gone into it. ICOHP (more negative for a stronger covalent bond, and not a bond energy) and the bond order ICOBI come from our DFT code's own, still provisional projection, and compare only between bonds of the same elements. Bader's charges are left out where their basins are in doubt. Löwdin's depend on the projection, and show only trends.", "added_atoms": [{"atoms": "1 Cl, bonded to 2 Ti", "height_over_those_Å": 1.62, "Bader_charge_e": -0.72, "Löwdin_charge_e": -0.32, "Cl–Ti": {"length_Å": 2.447, "range_Å": [2.41, 2.48], "ICOHP_eV": -2.8, "ICOBI": 0.45}}], "lowest_and_highest_added_atom_over_the_starting_top_Å": [0.02, 0.02], "mean_distance_to_the_nearest_like_added_atom_Å": {"Cl": 12.55}, "the_surface's_atoms": [{"atoms": "2 Ti, bonded to 1 Cl of the added atoms", "rise_Å": 0.02, "Bader_charge_e": [1.18, 1.26], "change_of_Löwdin_charge_e": 0.04, "back_bonds_an_atom": {"before": 7.0, "kept": 6.0, "broken": 1.0}, "kept_back_bonds": {"to": "Si, Ti", "length_Å": [2.643, 2.685], "ICOHP_eV": [-1.9, -1.88], "ICOBI": [0.436, 0.433]}}], "broken_back_bonds_in_the_cell": 5}, "levels_eV": {"work_function_before_and_after": {"r²SCAN+rVV10": [4.5, 4.59], "RPBE": [4.3, 4.4], "rev-vdW-DF2": [4.58, 4.67]}, "its_change": {"r²SCAN+rVV10": 0.09, "RPBE": 0.1, "rev-vdW-DF2": 0.09}}, "other_structures": {"others_that_r²SCAN+rVV10_relaxed_to_within_0.01_to_0.2_eV_a_cell": 2, "some_with_other_sites_or_bonds (which needn't be the next lowest)": [{"r²SCAN+rVV10_energy_above_this_one_eV_a_cell": 0.12, "added_atoms": "1 Cl bonded to 2 Ti. Broken bonds of the surface's own: 0."}]}, "structure": {"about": "Relaxed in r²SCAN+rVV10, in Cartesian Å, and without its 48 deepest atoms.", "cell": [[12.547, 0.0, 0.0], [-1.763, 12.492, 0.0], [0.0, 0.0, 26.0]], "added": ["Cl 8.80 1.16 9.99"], "others": ["Si 4.20 10.21 9.99", "Si 0.02 11.56 9.21", "Si 7.43 4.16 9.17", "Si 7.75 10.00 9.12", "Si -0.50 5.52 8.99", "Ti 2.48 11.64 8.50", "Si 6.63 6.18 8.48", "Si 0.44 9.42 8.45", "Ti 5.70 8.60 8.44", "Ti 10.29 10.10 8.44", "Si 8.54 7.95 8.43", "Ti 4.97 4.02 8.41", "Ti 9.43 5.52 8.40", "Si 11.18 7.62 8.40", "Ti 6.99 1.77 8.39", "Si 3.00 9.07 8.39", "Ti 8.18 12.32 8.35", "Ti 1.38 7.02 8.33", "Si 2.25 4.61 8.31", "Si 4.05 6.43 8.31", "Si 5.43 11.24 8.27", "Si 4.37 1.62 8.23", "Si 12.48 0.12 8.18", "Si 11.16 3.57 7.98", "Ti 7.18 4.67 6.38", "Ti -0.06 10.97 6.38", "Ti 8.07 9.42 6.34", "Ti 2.81 3.09 6.33", "Si 3.43 0.47 6.32", "Ti -0.87 6.20 6.32", "Si 5.51 2.61 6.29", "Si 2.71 10.40 6.29", "Ti 10.84 1.56 6.29", "Si 6.32 7.30 6.28", "Ti 6.18 0.04 6.28", "Si 0.23 3.48 6.28", "Si 9.77 11.44 6.28", "Si 10.77 8.82 6.27", "Si 5.33 9.91 6.27", "Si 8.91 6.82 6.27", "Si 1.00 1.12 6.27", "Si 4.48 5.22 6.25", "Si 0.85 8.36 6.25", "Ti 3.59 7.82 6.25", "Si 1.80 5.71 6.24", "Si 8.10 2.05 6.23", "Si 9.75 4.24 6.22", "Si 7.16 12.01 6.18"]}, "run_times": ["r²SCAN+rVV10 relaxation of the starting surface in our DFT code, with other functionals' single points, 2 runs (96 atoms): 1,681 to 2,673 s each on 16 vCPUs (AMD EPYC, Intel Xeon).", "r²SCAN+rVV10 relaxations of a gas in our DFT code, with other functionals' single points, 5 runs (1 to 2 atoms): 29 to 350 s each on 8 vCPUs (AMD EPYC).", "r²SCAN+rVV10 relaxations with the treatment undone, in our DFT code (96 atoms): 301 s on 32 vCPUs (AMD EPYC 9755).", "r²SCAN+rVV10 relaxations of the surfaces that products leave behind, in our DFT code, with other functionals' single points, 2 runs (95 to 96 atoms): 1,253 to 4,772 s each on 32 vCPUs (Intel Xeon).", "basin hopping on the learned potentials PET-MAD-XS and PET-MAD-S (1.6), 2 runs (97 atoms): 1,220 to 1,241 s each on 16 vCPUs (AMD EPYC).", "r²SCAN+rVV10 relaxations of a coverage's candidates in our DFT code, with other functionals' single points (97 atoms): 10,421 s on 32 vCPUs (Intel Xeon).", "relaxations with a learned potential, and not DFT (97 atoms): 1 s on one shared H100."]}